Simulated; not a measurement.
{"formula": "AgBiW2O8", "space_group": "C2/m", "property": "barrier to an ion's migration", "of": {"ion": "Ag", "charge": 1, "mechanism": "interstitial", "path": "the easiest"}, "method": {"name": "HSE06 in a supercell, on paths from nudged elastic bands in the learned potential PET-MAD", "program": "The DFT code, with UPET 0.3.1 and ASE 3.30 for the paths", "known_error": "In our tests on 21 barriers of charged defects in insulators, nearly all of them vacancies, HSE06 missed the measured one by 0.16 eV on average and was too low in 17, where r²SCAN missed by 0.13 eV."}, "notes": ["The barrier is the least energy, above the lowest form of one isolated interstitial, at which the hops that were found join into an endless path. The energy to make the interstitial, its binding to other defects, and zero-point motion are left out.", "The supercell has 48 atoms and repeats every 8.0 Å, with the crystal's lattice held. The interstitial is made by adding Ag⁺, against a uniform background charge, so no polaron goes with it. The lattice is r²SCAN's, and HSE06's own could give another barrier. The potential has no notion of charge, so its own energies may be those of another charge.", "The potential's own figures and the hops' lengths come from structures that the learned potential PET-MAD relaxed and DFT didn't. The potential was trained on r²SCAN, and has no notion of charge.", "HSE06 samples the supercell's whole zone with one special k-point.", "Within one search, any second potential only recalculates the energies, with no atom moved, and its figures aren't given here.", "The search follows a limited number of forms and hops, and can miss a lower path.", "Fixed settings of the search for hops, unless a run says otherwise: BFGS relaxes the defect's forms to 0.015 eV/Å or for 150 steps, whichever comes first. Each hop is first relaxed halfway along, in up to 5 of the roomiest ways past the atoms in between. Only hops that may bear on a barrier, and a few more, get a band, by one of those ways. Another way gets one only if its middle lies below that band's top, so a lower way can be missed. A band starts with 5 to 9 images between its ends, and has springs of 1 eV/Å² and the improved tangent. FIRE moves it to 0.3 eV/Å or for 25 steps, and then, with its top image climbing and looser limits for the others, to 0.04 eV/Å or for 80 steps. A band that passes a resting place is split there. A top image that hasn't settled is then moved on its own, by BFGS. A hop is given up if its ends relax to other places, if over 0.12 eV/Å is left on its top image, or if an atom jumps over 2.2 Å between images. In a larger cell BFGS relaxes each form and saddle to 0.01 eV/Å or for 110 steps, with a saddle kept from moving along its unstable mode, or along its band if none is found. It counts as lost there if its fastest atom's distance to one of its 4 nearest neighbours changes by over 0.3 Å. Any band still running 120 minutes into the search is stopped, and so is any relaxation at 180 minutes.", "Fixed settings of the denser bands in PET-MAD: up to 12 hops that still have no saddle, and may decide the easiest path or the barrier that was asked for, get such bands from two starts, and keep the lower. Those have 7 to 35 images between their ends, whatever number the run has set, and springs of 5 eV/Å². FIRE moves them whole for up to 250 steps, and only then do their top images climb, by BFGS. They are given up 220 minutes into the search, and in this potential the search's other two limits on time are 180 minutes longer than usual.", "Fixed settings of DFT's correction of a hop: it takes up to 10 quasi-Newton steps, which start from the potential's force constants and move no atom over 0.2 Å. They end once the next is predicted to change the energy by under 0.02 eV, or 0.06 after the last that is allowed, and that change is added. A saddle whose first forces reach 0.15 eV/Å (rms) is also tested by a step off it, if any step is left. HSE06 takes its own such steps after the semilocal functional's, from that one's geometry and force constants wherever it has settled the cell.", "The values leave out spin–orbit coupling.", "The remaining notes are on the crystal's structure and ground state.", "r²SCAN puts Cu's and Ag's filled d levels too high, so such a compound's gap is typically 0.8 to 1.5 eV too narrow, and can close.", "With spin–orbit coupling a gap in r²SCAN is usually too narrow, so it needn't be nearer the real one than the gap without."], "caution": "Some of these results are doubtful; see the notes after them.", "structure": {"cell": {"a": 10.181, "b": 11.058, "c": 7.271, "beta": 128.21}, "sites": [["Ag", "4i", 0.1973, 0, 0.5128], ["Bi", "4g", 0, 0.2147, 0], ["W", "4h", 0, 0.3412, 0.5], ["W", "4i", 0.2838, 0, 0.0199], ["O", "4i", 0.0596, 0, 0.8402], ["O", "4i", 0.4798, 0, 0.66], ["O", "8j", 0.0547, 0.2437, 0.3631], ["O", "8j", 0.1732, 0.3752, 0.0956], ["O", "8j", 0.2231, 0.3789, 0.7644]], "relaxed_in": "r²SCAN", "starting_structure": "a calculated one from the Materials Project"}, "values": {"barrier_eV": 1.62, "path_crosses_the_crystal": "along c", "hops_calculated_in_DFT": [{"between": "form A and form B", "length_Å": 3.3, "saddle_above_the_lowest_form_eV": 1.55}, {"between": "form A and form B", "atoms_move_by_Å": [2.26, 2.14], "saddle_above_the_lowest_form_eV": 1.6}, {"between": "form B and form B", "length_Å": 1.42, "direction": "along [102]", "saddle_above_the_lowest_form_eV": 1.62}, {"between": "form A and form B", "atoms_move_in_step": false, "atoms_move_by_Å": [3.64, 2.14], "saddle_above_the_lowest_form_eV": 1.62}, {"between": "form B and form C", "length_Å": 3.46, "direction": "along ⟨1 2 −2⟩", "saddle_above_the_lowest_form_eV": 1.81}, {"between": "form B and form C", "length_Å": 4.15, "direction": "along ⟨110⟩", "saddle_above_the_lowest_form_eV": 1.88}], "energy_above_the_lowest_form_eV": {"form A": 0.0, "form B": 1.55}, "neighbours_of_the_moving_ion": {"at_the_limiting_saddle": "2 O at 2.11 Å, 4 more O at 2.58 Å and 2 Bi at 2.75 Å", "nearest_other_atom_there": "W at 2.99 Å", "nearest_O_there_had_they_not_moved": "1.61 Å"}, "by_the_learned_potential_alone": {"barrier_without_size_correction_eV": null, "energies_along_the_limiting_hop_without_size_correction_eV": [1.64, 1.66, 1.69, 1.7, 1.69, 1.65, 1.63], "limiting_hop_bows_by_Å": 0.0}}, "ground_state": {"method": "r²SCAN", "program": "dft", "energy_above_hull_meV_per_atom": 0, "magnetic_order": "none"}, "notes_on_the_results": {"notes": ["As the potential relaxes it in this supercell, without DFT, the interstitial can rest in several forms. Form A is at (0.50, 0.42, 0.50), with 4 O at 2.32 to 2.42 Å, 2 more O at 2.81 Å, 3 W at 3.05 to 3.15 Å and 2 Ag at 2.66 Å. Form B, which is 1.64 eV higher, is at (0.06, 0.00, 0.12), with 4 O at 2.06 to 2.32 Å, 2 Bi at 2.79 Å, 2 W at 2.98 to 3.20 Å and 1 Ag at 2.62 Å. Form C, which is 1.85 eV higher, is at (0.32, 0.28, 0.09), with 5 O at 2.22 to 2.42 Å, 1 more O at 2.66 Å, 2 W at 2.73 to 2.77 Å and 2 Bi at 2.76 to 3.15 Å.", "The path passes a resting place that DFT didn't calculate, and that the potential, on a structure that it alone relaxed, puts within 0.22 eV of the lowest form. If DFT had it lower than that form, the barrier would be higher by the difference.", "The barrier isn't corrected for the strain between the defect and its periodic copies, which is often worth 0.1 eV. The potential's correction, from a cell of 288 atoms (15.0 Å), wasn't applied, since not every form and saddle could be followed into that cell.", "For comparison, r²SCAN by the DFT code puts the limiting saddle 1.78 eV above the same form of the interstitial, in the same supercell, where HSE06 has 1.62.", "On the interstitial as r²SCAN had relaxed it, HSE06 found forces of 0.35 eV/Å (rms), and took 1 step, which moved atoms by up to 0.05 Å. On the saddle as r²SCAN had relaxed it, HSE06 found forces of 0.36 eV/Å (rms), and took 1 step, which moved atoms by up to 0.04 Å.", "Of 12 candidate hops, the potential has a finished band for 10. The search dropped 1 of the 12 beforehand, for lying over about 5 eV halfway or for sliding to another resting place. With no correction for the cell's size, it has the limiting hop's top at 1.70 eV. The lowest hop that this calculation left to the potential is one from form C to form C, of 1.42 Å, with its top at 1.96 eV. Those with no finished band include one from form A to form A, of 1.76 Å along b, whose roughly relaxed middle lies at 0.82 eV.", "HSE06's barrier was sought only for the easiest path. In the semilocal functional, the easiest path takes 1.78 eV, and joining hops into one network in all three directions takes 2.01 eV, by a calculation that rests partly on structures which only the potential relaxed. As the potential relaxes it, the path of the 2.01 eV hop bows 2.9 Å, so there may be other ways between its ends, which weren't followed.", "The potential's own barrier has no value, since the interstitial's forms shift against each other by 0.41 eV between supercells of 48 and 288 atoms. Taken as they stand, its energies give 1.70 eV in this supercell."]}, "run_times": {"this_property": ["HSE06 single point, 21 runs: from 21 s (24 atoms, 16 k-points) to 47 s (49 atoms, 1 k-point, charged cell) on 16 vCPUs (Intel Xeon), summing to 12 min.", "r²SCAN single point, 18 runs: from 12 s to 31 s (both of those: 49 atoms, 1 k-point, charged cell) on 4 vCPUs (Intel Xeon), summing to 7.3 min.", "The learned potential PET-MAD, relaxations and nudged elastic bands for an interstitial's hops, then single points of the smaller cell in PET-OMat (49 atoms, at least 10 paths, minima and saddles relaxed again with 289 atoms): 57 min on 16 vCPUs (AMD EPYC).", "The learned potential PET-MAD, finite-difference Hessian to precondition DFT's steps, 8 runs (49 atoms): 31 to 50 s each on 4 vCPUs (AMD EPYC), summing to 5.5 min.", "Together these used 19 vCPU-hours."]}}